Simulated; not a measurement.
{"formula": "Ni4Nb2O9", "space_group": "Pbcn", "property": "magnetic ordering temperature, exchange couplings and magnons", "method": {"name": "r²SCAN+U (U = 2.4 eV on Ni) fit to collinear orders' energies, with a classical Monte Carlo", "program": "The DFT code and UppASD 6.0.2", "known_error": "On oxides and fluorides with a U it was mostly too low, and came within a quarter of the measured ordering temperature for 7 of 9 in our first test but only 1 of 11 in a second, where it gave 0.1 to 2 times the measured one, and it was far too high for a ferromagnetic iodide."}, "notes": ["The couplings are from the energies of collinear orders, with the relaxed crystal held. 22 runs were made, in cells of up to 120 atoms. The k-meshes have 8 to 16 points.", "The Curie–Weiss temperature is much rougher than an ordering temperature, and can have the wrong sign where couplings compete.", "A coupling's neighbours are the number of such pairs that an atom of its first site has, on average.", "With the same couplings, quantum spins S would have mean-field and Curie–Weiss temperatures (S + 1)/S times as large as these classical ones.", "With a U the couplings and magnons may still be too strong. Classical spins order too low, which can hide that in the temperature.", "An element's sites are numbered as they come in the structure.", "The remaining notes are on the crystal's structure and ground state.", "In our tests on oxides of divalent Mn or Ni, the gap in r²SCAN with a U was mostly too narrow, by up to 1.8 eV.", "r²SCAN+U can choose the wrong magnetic order, or give one to a crystal that really has none."], "caution": "Some of these results are doubtful; see the notes after them.", "structure": {"cell": {"a": 8.734, "b": 5.078, "c": 14.342}, "sites": [["Ni", "8d", 0.1638, -0.0041, 0.187], ["Ni", "8d", 0.1649, 0.0067, 0.502], ["Nb", "8d", 0.0303, 0.5041, 0.8551], ["O", "4c", 0, 0.785, 0.25], ["O", "8d", 0.0048, 0.1652, 0.0856], ["O", "8d", 0.1491, 0.348, 0.2512], ["O", "8d", 0.1654, 0.3338, 0.5967], ["O", "8d", 0.1698, 0.3288, 0.9274]], "relaxed_in": "r²SCAN+U (U = 2.4 eV on Ni)", "starting_structure": "a measured one from the Crystallography Open Database"}, "values": {"curie_temperature_K": 33, "mean_field_temperature_K": 62, "curie_weiss_temperature_K": -55, "model_keeps_the_order": true, "magnon_bandwidth_meV": 23, "mean_spins_with_what_they_induce_μB": {"Ni1": 2.0, "Ni2": 2.0}, "chief_couplings": [{"pair": "Ni1–Ni2", "distance_Å": 2.65, "neighbours": 1, "spins": "opposed", "J_meV": 0.67}, {"pair": "Ni1–Ni2", "distance_Å": 3.95, "neighbours": 2, "spins": "opposed", "J_meV": -4.68}, {"pair": "Ni1–Ni2", "distance_Å": 3.97, "neighbours": 1, "spins": "opposed", "J_meV": -5.56}, {"pair": "Ni1–Ni2", "distance_Å": 4.52, "neighbours": 1, "spins": "opposed", "J_meV": -0.61}, {"pair": "Ni2–Ni2", "distance_Å": 2.88, "neighbours": 1, "spins": "parallel", "J_meV": -1.8}, {"pair": "Ni2–Ni2", "distance_Å": 5.02, "neighbours": 2, "spins": "parallel", "J_meV": -0.69}, {"pair": "Ni1–Ni1", "distance_Å": 2.95, "neighbours": 2, "spins": "parallel", "J_meV": 2.27}]}, "ground_state": {"method": "r²SCAN+U", "program": "dft", "energy_above_hull_meV_per_atom": 12, "magnetic_order": "ferrimagnetic"}, "notes_on_the_results": {"notes": ["They are fitted to E = −Σ J e·e over pairs of unit vectors, so a positive J favours parallel spins. There are 16 couplings, out to 5.4 Å, which take in those of longer bonds. Of the couplings, 8 are too small to tell from none, and taken as none. The fit misses the energies by 0.52 meV per spin, where those energies span 17 meV per spin. So large a misfit could hide weak couplings that matter, so the results are rough.", "All of one atom's couplings add up to: Ni1 +19.4, Ni2 +11.7 meV. In such a sum each counts as positive where it favours this order. In the model, parallel spins lie 15 meV per spin above this order, with the structure held.", "In the model this order is stable against every small turn, so no spiral, canting or other order lies lower.", "The magnons are from linear spin-wave theory without anisotropy, and a softer mode lies below the long waves, so no speed is given for them.", "The remaining notes are on the crystal's structure and ground state.", "Its opposed Ni moments are equal, as in an antiferromagnet, and it counts as ferrimagnetic only because no symmetry relates their sites."]}, "run_times": {"this_property": ["r²SCAN+U single point, 22 runs (spin-polarised): from 61 s (60 atoms, 16 k-points) to 5.3 min (120 atoms, 8 k-points) on 16 vCPUs (AMD EPYC), summing to 51 min.", "UppASD, classical Heisenberg Monte Carlo temperature scan with the model's ground state and spin waves (16 spins and 60 couplings per cell, supercells of some thousands of spins): 39 s on 16 vCPUs (AMD EPYC).", "Together these used 14 vCPU-hours."]}}